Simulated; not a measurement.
{"formula": "PaFeAsN", "space_group": "P4/nmm", "property": "magnetic ground state among collinear orders", "method": {"name": "r²SCAN", "program": "dft", "known_error": "On metals of V to Ni other than oxides and halides in our tests, it told rightly whether a magnet has a net moment or is an antiferromagnet in 82 of 96, made strong magnets' net moments 14% too large on average, and gave moments to 13 of 22 that have no magnetic order. Its competing phases and elements may have used any of our builds. Put on one zero, their energies agreed within 0.13 meV per atom in nine of ten, but about one magnetic run in fifty ended in another state."}, "notes": ["The moments are spins alone, and a site's is that within a sphere whose radius is about 0.4 of its atom's shortest bond.", "The values with spin–orbit coupling rest on a further run, with no atom moved and the spins started along c. All the others leave it out.", "Moments that are too large can reverse the polarisation's sign, as they do in iron.", "Few compounds of Pa have been made, so a missing competing phase is likelier than usual.", "In our tests r²SCAN made most magnetic metals' net moments too large, a few by over half. A weak moment can be several times too large, and even a large one may not be real.", "DFT can miss strong correlation in the 5f bands of protactinium, so the real states at the Fermi level may be quite different.", "In square sheets of Fe in tetrahedra, r²SCAN gives moments that are too large, and often a gap. Real crystals with such sheets are mostly metals, with smaller moments or, as in FeSe and LiFeAs, no magnetic order."], "caution": "Some of these results are doubtful; see the notes after them.", "structure": {"origin_choice": 2, "cell": {"a": 3.833, "c": 8.631}, "sites": [["Pa", "2c", 0.25, 0.25, 0.3578], ["Fe", "2a", 0.75, 0.25, 0], ["As", "2c", 0.25, 0.25, 0.8157], ["N", "2b", 0.75, 0.25, 0.5]], "relaxed_in": "r²SCAN", "starting_structure": "a calculated one from the Alexandria database"}, "values": {"magnetic_order": "ferromagnetic", "kind_of_order_is_decided_in_this_method": false, "net_moment_μB_per_formula_unit": 2.98, "magnetisation_T": 0.55, "site_moments_μB": {"Pa": 0.04, "Fe": 2.93}, "spin_polarisation_at_fermi_level_percent": -77, "with_spin_orbit": {"sizes_of_spin_moments_μB": {"Fe": 2.94}, "net_spin_moment_μB_per_formula_unit": 2.99}, "without_it_on_the_same_k_points": {"sizes_of_spin_moments_μB": {"Fe": 2.94}, "net_spin_moment_μB_per_formula_unit": 2.99}, "list_of_orders": [{"order": "parallel spins", "energy_meV_per_magnetic_atom": 0}, {"order": "spins opposed in none of the Fe–Fe pairs at 2.71 Å and all at 8.63 Å", "energy_meV_per_magnetic_atom": 1.3}, {"order": "spins opposed in 1/4 of the Fe–Fe pairs at 2.71 Å and none at 8.63 Å", "energy_meV_per_magnetic_atom": 158}, {"order": "spins opposed in 1/4 of the Fe–Fe pairs at 2.71 Å and all at 8.63 Å", "energy_meV_per_magnetic_atom": 159}, {"order": "spins opposed in all of the Fe–Fe pairs at 2.71 Å and none at 8.63 Å", "energy_meV_per_magnetic_atom": 425}]}, "ground_state": {"method": "r²SCAN", "program": "dft", "energy_above_hull_meV_per_atom": 0}, "notes_on_the_results": {"notes": ["By their coarse meshes of k-points, the list's energies can be several meV off.", "The polarisation is averaged over about 0.1 eV, and is negative since it favours the minority spin.", "The magnetic order is undecided, since the lowest states are too close to rank with confidence. One of them has opposed spins and no net moment, and the values are for another.", "This is the lowest state found from 17 collinear starts. The list's distances and energies, per Fe, are from rougher runs with fewer k-points, on the structure relaxed from parallel spins. With the full k-points, and relaxed only where that promised a gain, the best other state lies 1.2 meV per Fe higher. The list leaves out further states, from +214 up."]}}